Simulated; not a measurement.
{"material": "amorphous In₀.₆Ta₀.₄O₁.₉ on GaP", "family": "amorphous insulators on silicon, germanium and other cubic channels", "design": {"channel": "GaP", "host": "In", "guest": "Ta", "share": 0.4, "nitrogen": 0}, "what": "one periodic stack of amorphous In₀.₆Ta₀.₄O₁.₉ and GaP(001), with two interfaces", "formula": "Ga48In25Ta17O92P40", "method": "A stack is periodic, with two abrupt interfaces on GaP(001), and has no native oxide, interlayer, hydrogen or fixed charge. Both of the channel's faces end in Ga. The insulator has just enough extra anions to take the electrons of the faces' cut bonds. The insulator was melted and quenched between the faces by the learned potential PET-MAD, with every mass set to 25 u, under restraints that keep the channel whole, its back bonds free of anions, the anions apart and the film unpolarised. Then r²SCAN relaxed it for up to about eight steps at one k-point, with the channel's inner planes held, and lined up the two sides by the potentials at their atoms. The insulator's edges are medians over 6 cells of the glass alone, which PET-MAD quenched and r²SCAN relaxed. They are from PBE0 with 1/ε∞ of exact exchange, in one snapshot of PET-MAD's zero-point and 300 K vibrations. The channel's edges are HSE06's at r²SCAN's lattice, with the valence edge raised as spin–orbit coupling raises r²SCAN's. The code is our DFT code, but for the channel's lattice and spin–orbit shift and the glass's ε∞, which are VASP's.", "check_against_measurements": {"summary": "This method failed its check, against internal photoemission from one group on 12 channels and photoemission from seven groups on silicon. Between channels, a change in the insulator's conduction edge over the channel's valence edge was 0.68 eV off (root mean square), where 0.5 was allowed and predicting no change gives 0.70. A change of insulator was 0.69 eV off for electrons, against 0.64, and 0.87 for holes, against 0.92. Without silica, both were about twice as far off as predicting no change. Against internal photoemission, the conduction edges of insulators other than silica lay 0.5 eV too low on silicon, on average, and 0.5 eV too high on germanium. Barriers for holes were 0.7 eV too high on average, and Al₂O₃'s and HfO₂'s on silicon 0.9 to 2.3 eV too high. Nine of the alloy channels weren't compared, SiGe among them. The channel's gap, which the barrier for electrons subtracts, is unchecked, as are the density, the permittivity and the bonds.", "properties": {}}, "caveats": ["The potential feels no long-range field, and it sets where the ions near the interface end up, and so the interface's dipole. Melting eight pairs again in r²SCAN moved their mean barriers by up to 0.7 eV, and the standard errors leave that out.", "A stack has a gap if r²SCAN gives it over 0.3 eV at its one k-point. The others are averaged in, and the mean is unsound if they are the majority.", "By our own rule, a cell is partly crystallised if its cations' strongest Bragg peak is over half a perfect crystal's. Glassy ones have 0.15 to 0.4 of it, and some lie between.", "The hybrid's gaps of these glasses can miss those of real films by about 2 eV either way. Silica's is 9.9 eV against a measured 8.9 (Afanas'ev and Stesmans, 2000)."], "this_stack": {"electron_barrier_ev": -0.337, "hole_barrier_ev": 2.489, "r2scan_gap_at_one_k_point_ev": 1.529}, "mean_of_all_stacks": {"electron_barrier_ev": -0.328, "hole_barrier_ev": 2.48, "percent_with_a_gap": 90.0}, "partly_crystallised": false, "strongest_bragg_peak_of_the_cations": 0.413, "mean_atom_of_the_channel_faces": {"bonds_to_insulator_anions": 2.062, "bonds_to_insulator_cations": 0.062, "bonds_along_the_face": 0.0, "share_with_under_four_bonds": 0.0}, "largest_force_left_ev_angstrom": 0.209, "quench_ps": 13.8, "structure_from_learned_potential": {"lattice_angstrom": [[10.9, 0.0, 0.0], [0.0, 10.9, 0.0], [0.0, 0.0, 31.74]], "sites_fractional": [["Ga", 0.9865, 0.9901, 0.4349], ["Ga", 0.2715, 0.2728, 0.426], ["Ga", 0.9861, 0.4933, 0.4186], ["Ga", 0.2694, 0.7473, 0.4271], ["Ga", 0.468, 0.9777, 0.4266], ["Ga", 0.7878, 0.2814, 0.432], ["Ga", 0.5009, 0.4907, 0.4339], ["Ga", 0.7836, 0.7578, 0.4347], ["P", 0.1337, 0.3811, 0.3834], ["P", 0.3725, 0.1253, 0.3845], ["P", 0.1232, 0.8708, 0.3907], ["P", 0.3897, 0.6211, 0.3855], ["P", 0.6322, 0.3745, 0.3893], ["P", 0.8836, 0.1294, 0.3894], ["P", 0.6282, 0.8703, 0.3919], ["P", 0.8675, 0.6313, 0.3814], ["Ga", 0.0045, 0.2504, 0.3437], ["Ga", 0.2445, 0.998, 0.3444], ["Ga", 0.0018, 0.7533, 0.3433], ["Ga", 0.2569, 0.5061, 0.3423], ["Ga", 0.5048, 0.2514, 0.3445], ["Ga", 0.751, 0.0018, 0.3469], ["Ga", 0.508, 0.7526, 0.3441], ["Ga", 0.7441, 0.4993, 0.3428], ["P", 0.125, 0.125, 0.3005], ["P", 0.375, 0.375, 0.3005], ["P", 0.125, 0.625, 0.3005], ["P", 0.375, 0.875, 0.3005], ["P", 0.625, 0.125, 0.3005], ["P", 0.875, 0.375, 0.3005], ["P", 0.625, 0.625, 0.3005], ["P", 0.875, 0.875, 0.3005], ["Ga", 0.0, 0.0, 0.2576], ["Ga", 0.25, 0.25, 0.2576], ["Ga", 0.0, 0.5, 0.2576], ["Ga", 0.25, 0.75, 0.2576], ["Ga", 0.5, 0.0, 0.2576], ["Ga", 0.75, 0.25, 0.2576], ["Ga", 0.5, 0.5, 0.2576], ["Ga", 0.75, 0.75, 0.2576], ["P", 0.125, 0.375, 0.2146], ["P", 0.375, 0.125, 0.2146], ["P", 0.125, 0.875, 0.2146], ["P", 0.375, 0.625, 0.2146], ["P", 0.625, 0.375, 0.2146], ["P", 0.875, 0.125, 0.2146], ["P", 0.625, 0.875, 0.2146], ["P", 0.875, 0.625, 0.2146], ["Ga", 0.0, 0.25, 0.1717], ["Ga", 0.25, 0.0, 0.1717], ["Ga", 0.0, 0.75, 0.1717], ["Ga", 0.25, 0.5, 0.1717], ["Ga", 0.5, 0.25, 0.1717], ["Ga", 0.75, 0.0, 0.1717], ["Ga", 0.5, 0.75, 0.1717], ["Ga", 0.75, 0.5, 0.1717], ["P", 0.125, 0.125, 0.1288], ["P", 0.375, 0.375, 0.1288], ["P", 0.125, 0.625, 0.1288], ["P", 0.375, 0.875, 0.1288], ["P", 0.625, 0.125, 0.1288], ["P", 0.875, 0.375, 0.1288], ["P", 0.625, 0.625, 0.1288], ["P", 0.875, 0.875, 0.1288], ["Ga", 0.0009, 0.0043, 0.0833], ["Ga", 0.2545, 0.2441, 0.0855], ["Ga", 0.9996, 0.4979, 0.0842], ["Ga", 0.251, 0.7488, 0.0857], ["Ga", 0.5012, 0.0009, 0.0861], ["Ga", 0.7469, 0.2574, 0.0823], ["Ga", 0.5031, 0.496, 0.0847], ["Ga", 0.7561, 0.7454, 0.0863], ["P", 0.1413, 0.3756, 0.0424], ["P", 0.3713, 0.1136, 0.0408], ["P", 0.1311, 0.8751, 0.0416], ["P", 0.385, 0.6307, 0.0421], ["P", 0.61, 0.3695, 0.0384], ["P", 0.8819, 0.136, 0.0366], ["P", 0.6371, 0.8813, 0.0469], ["P", 0.8636, 0.6127, 0.0411], ["Ga", 0.021, 0.2619, 0.9959], ["Ga", 0.2941, 0.9519, 0.9961], ["Ga", 0.0031, 0.7384, 0.0069], ["Ga", 0.249, 0.5216, 0.9998], ["Ga", 0.4706, 0.2298, 0.9882], ["Ga", 0.7301, 0.0227, 0.0004], ["Ga", 0.5274, 0.7506, 0.0028], ["Ga", 0.7053, 0.5138, 0.9924], ["O", 0.2274, 0.859, 0.803], ["In", 0.3878, 0.9071, 0.52], ["O", 0.1247, 0.6338, 0.9865], ["O", 0.289, 0.2361, 0.633], ["O", 0.7768, 0.5603, 0.738], ["O", 0.1327, 0.2418, 0.8738], ["Ta", 0.9765, 0.2824, 0.9055], ["In", 0.8416, 0.9283, 0.6984], ["Ta", 0.8583, 0.4308, 0.7134], ["O", 0.5107, 0.3492, 0.947], ["In", 0.6013, 0.0025, 0.7744], ["In", 0.0713, 0.8405, 0.8448], ["Ta", 0.9791, 0.5594, 0.8345], ["O", 0.8745, 0.4783, 0.541], ["O", 0.055, 0.4325, 0.6156], ["Ta", 0.956, 0.61, 0.509], ["In", 0.7802, 0.7128, 0.7746], ["Ta", 0.5186, 0.7426, 0.8506], ["O", 0.5743, 0.1371, 0.6265], ["Ta", 0.3407, 0.9684, 0.8328], ["In", 0.1184, 0.5972, 0.6675], ["In", 0.6373, 0.6841, 0.5294], ["In", 0.547, 0.965, 0.9263], ["O", 0.7778, 0.0987, 0.5574], ["O", 0.9635, 0.7632, 0.5349], ["O", 0.2993, 0.2578, 0.545], ["In", 0.4091, 0.1557, 0.5909], ["O", 0.7822, 0.6624, 0.4845], ["O", 0.851, 0.1907, 0.9291], ["O", 0.6026, 0.3615, 0.7874], ["O", 0.052, 0.2169, 0.5622], ["O", 0.4113, 0.5508, 0.7406], ["O", 0.5454, 0.5823, 0.6652], ["O", 0.6319, 0.6653, 0.8124], ["O", 0.9957, 0.3875, 0.9567], ["O", 0.3881, 0.3693, 0.4523], ["O", 0.258, 0.4923, 0.9407], ["In", 0.5107, 0.2143, 0.839], ["O", 0.1833, 0.2144, 0.4697], ["Ta", 0.7659, 0.3037, 0.8115], ["O", 0.5198, 0.5767, 0.881], ["O", 0.1595, 0.7039, 0.7202], ["O", 0.3452, 0.8518, 0.723], ["O", 0.0263, 0.9252, 0.7077], ["In", 0.6239, 0.0884, 0.516], ["In", 0.072, 0.8114, 0.5913], ["O", 0.991, 0.6522, 0.6187], ["O", 0.3806, 0.6473, 0.8203], ["In", 0.1877, 0.3025, 0.8134], ["O", 0.9884, 0.457, 0.8854], ["O", 0.0253, 0.6186, 0.4564], ["O", 0.4971, 0.0077, 0.5636], ["In", 0.4895, 0.4996, 0.8011], ["O", 0.304, 0.3453, 0.7062], ["O", 0.2202, 0.9651, 0.9448], ["O", 0.4393, 0.8736, 0.9727], ["O", 0.8337, 0.6595, 0.885], ["O", 0.4318, 0.0836, 0.7958], ["O", 0.3462, 0.1214, 0.8663], ["O", 0.0917, 0.4677, 0.8051], ["O", 0.5867, 0.1093, 0.8884], ["Ta", 0.8224, 0.8148, 0.9128], ["Ta", 0.6424, 0.2029, 0.6762], ["O", 0.8924, 0.2643, 0.8507], ["O", 0.8629, 0.8928, 0.4572], ["O", 0.7324, 0.6135, 0.5869], ["O", 0.5345, 0.3382, 0.6802], ["O", 0.176, 0.9901, 0.8633], ["In", 0.222, 0.3755, 0.5946], ["O", 0.7493, 0.8909, 0.7553], ["O", 0.9714, 0.9691, 0.5869], ["O", 0.1117, 0.5664, 0.5348], ["In", 0.0726, 0.5685, 0.9296], ["Ta", 0.1478, 0.1415, 0.5211], ["O", 0.7871, 0.7559, 0.6786], ["O", 0.7362, 0.9296, 0.9507], ["O", 0.485, 0.0442, 0.4788], ["In", 0.6671, 0.9746, 0.6003], ["O", 0.6075, 0.8078, 0.622], ["In", 0.7075, 0.5211, 0.8868], ["O", 0.4484, 0.7254, 0.5306], ["In", 0.6731, 0.25, 0.9256], ["In", 0.3071, 0.7136, 0.7642], ["O", 0.9126, 0.9031, 0.8754], ["In", 0.4417, 0.3726, 0.5163], ["Ta", 0.2218, 0.1104, 0.9136], ["O", 0.3571, 0.8701, 0.4527], ["O", 0.894, 0.3958, 0.4521], ["Ta", 0.1945, 0.2076, 0.6973], ["O", 0.248, 0.0203, 0.5418], ["O", 0.2661, 0.6386, 0.4719], ["O", 0.6106, 0.0936, 0.7176], ["O", 0.1882, 0.8085, 0.6432], ["O", 0.0812, 0.1753, 0.9462], ["O", 0.4072, 0.87, 0.878], ["O", 0.4924, 0.8653, 0.8058], ["In", 0.3998, 0.4351, 0.904], ["O", 0.1638, 0.213, 0.7567], ["O", 0.5701, 0.2658, 0.5467], ["Ta", 0.2801, 0.6362, 0.5294], ["O", 0.8054, 0.5125, 0.6551], ["O", 0.2257, 0.7823, 0.5527], ["O", 0.551, 0.5194, 0.4894], ["O", 0.6055, 0.1215, 0.975], ["O", 0.0177, 0.4711, 0.7034], ["O", 0.7491, 0.4354, 0.9429], ["Ta", 0.6807, 0.6692, 0.6437], ["Ta", 0.8976, 0.4948, 0.6046], ["O", 0.8394, 0.3207, 0.6008], ["O", 0.9538, 0.7142, 0.8039], ["O", 0.652, 0.3428, 0.8657], ["O", 0.7896, 0.288, 0.6846], ["O", 0.9404, 0.7657, 0.9531], ["O", 0.291, 0.5209, 0.649], ["O", 0.7368, 0.2175, 0.4827], ["O", 0.0491, 0.205, 0.6671], ["O", 0.3439, 0.4937, 0.5579], ["O", 0.6275, 0.6519, 0.9716], ["O", 0.0891, 0.6647, 0.8713], ["O", 0.3411, 0.1833, 0.9465], ["O", 0.8188, 0.49, 0.8256], ["O", 0.6934, 0.1462, 0.8063], ["In", 0.9396, 0.1482, 0.6152], ["O", 0.7878, 0.0532, 0.6512], ["Ta", 0.1916, 0.8785, 0.6965], ["O", 0.6962, 0.8781, 0.5364], ["Ta", 0.415, 0.4695, 0.6878], ["In", 0.8797, 0.9401, 0.5266], ["O", 0.3722, 0.3672, 0.8388], ["O", 0.0232, 0.0387, 0.4915], ["In", 0.7705, 0.3006, 0.5406], ["O", 0.8625, 0.327, 0.7626], ["O", 0.2496, 0.0481, 0.6895], ["O", 0.6418, 0.8143, 0.8872]]}, "structure_after_r2scan": {"lattice_angstrom": [[10.9, 0.0, 0.0], [0.0, 10.9, 0.0], [0.0, 0.0, 31.74]], "sites_fractional": [["Ga", 0.9842, 0.9929, 0.432], ["Ga", 0.2778, 0.2745, 0.4318], ["Ga", 0.9766, 0.4903, 0.4239], ["Ga", 0.2743, 0.7585, 0.4278], ["Ga", 0.475, 0.9887, 0.4282], ["Ga", 0.783, 0.2643, 0.4308], ["Ga", 0.4973, 0.4986, 0.4345], ["Ga", 0.7778, 0.7651, 0.4329], ["P", 0.1304, 0.379, 0.3891], ["P", 0.3727, 0.1306, 0.3863], ["P", 0.1232, 0.8724, 0.3908], ["P", 0.3869, 0.6247, 0.3859], ["P", 0.6299, 0.3741, 0.3914], ["P", 0.8841, 0.1287, 0.386], ["P", 0.625, 0.8733, 0.3913], ["P", 0.8658, 0.6281, 0.383], ["Ga", 0.0076, 0.254, 0.3434], ["Ga", 0.2462, 0.0001, 0.3448], ["Ga", 0.0012, 0.7507, 0.3437], ["Ga", 0.2524, 0.5031, 0.344], ["Ga", 0.5041, 0.2523, 0.3446], ["Ga", 0.7494, 0.0004, 0.3453], ["Ga", 0.5064, 0.7529, 0.3435], ["Ga", 0.7434, 0.4973, 0.3432], ["P", 0.125, 0.125, 0.3005], ["P", 0.375, 0.375, 0.3005], ["P", 0.125, 0.625, 0.3005], ["P", 0.375, 0.875, 0.3005], ["P", 0.625, 0.125, 0.3005], ["P", 0.875, 0.375, 0.3005], ["P", 0.625, 0.625, 0.3005], ["P", 0.875, 0.875, 0.3005], ["Ga", 0.0, 0.0, 0.2576], ["Ga", 0.25, 0.25, 0.2576], ["Ga", 0.0, 0.5, 0.2576], ["Ga", 0.25, 0.75, 0.2576], ["Ga", 0.5, 0.0, 0.2576], ["Ga", 0.75, 0.25, 0.2576], ["Ga", 0.5, 0.5, 0.2576], ["Ga", 0.75, 0.75, 0.2576], ["P", 0.125, 0.375, 0.2146], ["P", 0.375, 0.125, 0.2146], ["P", 0.125, 0.875, 0.2146], ["P", 0.375, 0.625, 0.2146], ["P", 0.625, 0.375, 0.2146], ["P", 0.875, 0.125, 0.2146], ["P", 0.625, 0.875, 0.2146], ["P", 0.875, 0.625, 0.2146], ["Ga", 0.0, 0.25, 0.1717], ["Ga", 0.25, 0.0, 0.1717], ["Ga", 0.0, 0.75, 0.1717], ["Ga", 0.25, 0.5, 0.1717], ["Ga", 0.5, 0.25, 0.1717], ["Ga", 0.75, 0.0, 0.1717], ["Ga", 0.5, 0.75, 0.1717], ["Ga", 0.75, 0.5, 0.1717], ["P", 0.125, 0.125, 0.1288], ["P", 0.375, 0.375, 0.1288], ["P", 0.125, 0.625, 0.1288], ["P", 0.375, 0.875, 0.1288], ["P", 0.625, 0.125, 0.1288], ["P", 0.875, 0.375, 0.1288], ["P", 0.625, 0.625, 0.1288], ["P", 0.875, 0.875, 0.1288], ["Ga", 0.9982, 0.005, 0.0834], ["Ga", 0.2524, 0.2453, 0.0857], ["Ga", 0.9982, 0.498, 0.0843], ["Ga", 0.2489, 0.7491, 0.0857], ["Ga", 0.5001, 0.0009, 0.0862], ["Ga", 0.7448, 0.2567, 0.0825], ["Ga", 0.5012, 0.4966, 0.0846], ["Ga", 0.7544, 0.7455, 0.0864], ["P", 0.1369, 0.3744, 0.0421], ["P", 0.3647, 0.1102, 0.0414], ["P", 0.1236, 0.8721, 0.0417], ["P", 0.3795, 0.6284, 0.0416], ["P", 0.6048, 0.3664, 0.0384], ["P", 0.8747, 0.1331, 0.0364], ["P", 0.6331, 0.879, 0.0467], ["P", 0.8578, 0.6088, 0.0411], ["Ga", 0.0119, 0.2614, 0.9966], ["Ga", 0.2854, 0.9475, 0.9972], ["Ga", 0.9938, 0.7363, 0.0062], ["Ga", 0.2394, 0.5221, 0.9992], ["Ga", 0.457, 0.2272, 0.9884], ["Ga", 0.7197, 0.0221, 0.9993], ["Ga", 0.5222, 0.7476, 0.0028], ["Ga", 0.7, 0.5105, 0.9926], ["O", 0.2043, 0.8582, 0.8019], ["In", 0.3892, 0.9297, 0.5199], ["O", 0.1147, 0.6325, 0.9857], ["O", 0.2533, 0.2442, 0.6363], ["O", 0.7702, 0.5419, 0.7388], ["O", 0.1106, 0.2394, 0.8741], ["Ta", 0.9565, 0.2816, 0.9059], ["In", 0.8213, 0.9364, 0.7007], ["Ta", 0.8519, 0.4182, 0.7125], ["O", 0.496, 0.347, 0.9473], ["In", 0.5784, 0.0012, 0.7745], ["In", 0.0476, 0.8384, 0.8429], ["Ta", 0.9509, 0.561, 0.8346], ["O", 0.8817, 0.5193, 0.5394], ["O", 0.0546, 0.4603, 0.6174], ["Ta", 0.962, 0.6496, 0.5092], ["In", 0.7645, 0.7141, 0.7653], ["Ta", 0.5065, 0.7396, 0.8472], ["O", 0.5494, 0.1388, 0.6291], ["Ta", 0.3184, 0.9656, 0.833], ["In", 0.102, 0.5952, 0.6664], ["In", 0.6377, 0.6928, 0.529], ["In", 0.5311, 0.9572, 0.9257], ["O", 0.7663, 0.1013, 0.5633], ["O", 0.9666, 0.8086, 0.532], ["O", 0.3485, 0.2819, 0.5561], ["In", 0.3726, 0.1411, 0.599], ["O", 0.7861, 0.6794, 0.4846], ["O", 0.8346, 0.1869, 0.9303], ["O", 0.5831, 0.3641, 0.7873], ["O", 0.0763, 0.2737, 0.5536], ["O", 0.3973, 0.5611, 0.7402], ["O", 0.541, 0.5778, 0.6666], ["O", 0.62, 0.6776, 0.8082], ["O", 0.9846, 0.3857, 0.9572], ["O", 0.3918, 0.3778, 0.4571], ["O", 0.2458, 0.4917, 0.9401], ["In", 0.4887, 0.2095, 0.8403], ["O", 0.2066, 0.1997, 0.4771], ["Ta", 0.7437, 0.301, 0.811], ["O", 0.5036, 0.5722, 0.877], ["O", 0.1513, 0.7134, 0.714], ["O", 0.3288, 0.8671, 0.7217], ["O", 0.0071, 0.9274, 0.7086], ["In", 0.6115, 0.1404, 0.5224], ["In", 0.0707, 0.8463, 0.5871], ["O", 0.9826, 0.6809, 0.6168], ["O", 0.362, 0.6487, 0.8187], ["In", 0.1609, 0.3053, 0.8141], ["O", 0.9651, 0.4561, 0.8858], ["O", 0.0282, 0.6222, 0.4571], ["O", 0.4948, 0.0265, 0.5644], ["In", 0.4627, 0.4951, 0.8014], ["O", 0.2777, 0.3605, 0.7083], ["O", 0.211, 0.9634, 0.9461], ["O", 0.4297, 0.8697, 0.9738], ["O", 0.8132, 0.6556, 0.8836], ["O", 0.4097, 0.083, 0.7965], ["O", 0.3254, 0.1179, 0.8671], ["O", 0.0643, 0.4682, 0.8058], ["O", 0.5663, 0.1049, 0.8894], ["Ta", 0.8057, 0.8093, 0.9128], ["Ta", 0.6193, 0.2062, 0.677], ["O", 0.8679, 0.2634, 0.8511], ["O", 0.8573, 0.9017, 0.4543], ["O", 0.7256, 0.6208, 0.5904], ["O", 0.5097, 0.3362, 0.684], ["O", 0.1571, 0.984, 0.8645], ["In", 0.2145, 0.385, 0.591], ["O", 0.736, 0.9015, 0.7585], ["O", 0.0042, 0.0302, 0.5741], ["O", 0.111, 0.609, 0.5383], ["In", 0.0607, 0.5649, 0.9289], ["Ta", 0.1289, 0.1383, 0.524], ["O", 0.7679, 0.7496, 0.6913], ["O", 0.7194, 0.9244, 0.9504], ["O", 0.5039, 0.0504, 0.4808], ["In", 0.6536, 0.9723, 0.5997], ["O", 0.6046, 0.8122, 0.6298], ["In", 0.6886, 0.5155, 0.8875], ["O", 0.4505, 0.7463, 0.5337], ["In", 0.6564, 0.2445, 0.9255], ["In", 0.2973, 0.7252, 0.7619], ["O", 0.8933, 0.9003, 0.8757], ["In", 0.4522, 0.4042, 0.5213], ["Ta", 0.204, 0.1081, 0.915], ["O", 0.3579, 0.8855, 0.4538], ["O", 0.8797, 0.3865, 0.4576], ["Ta", 0.162, 0.2254, 0.6968], ["O", 0.2541, 0.0502, 0.5506], ["O", 0.2708, 0.6509, 0.473], ["O", 0.6023, 0.0941, 0.7186], ["O", 0.1819, 0.8606, 0.6389], ["O", 0.0629, 0.1717, 0.9466], ["O", 0.3931, 0.8674, 0.8761], ["O", 0.4653, 0.8631, 0.8028], ["In", 0.3854, 0.4304, 0.9037], ["O", 0.1305, 0.2279, 0.7562], ["O", 0.6202, 0.3261, 0.5355], ["Ta", 0.2843, 0.6639, 0.5302], ["O", 0.8101, 0.5204, 0.6557], ["O", 0.2286, 0.8175, 0.5491], ["O", 0.5479, 0.5484, 0.4885], ["O", 0.5922, 0.119, 0.9755], ["O", 0.0131, 0.4613, 0.7052], ["O", 0.7368, 0.4291, 0.9425], ["Ta", 0.6738, 0.6685, 0.6483], ["Ta", 0.893, 0.5154, 0.6031], ["O", 0.8517, 0.3428, 0.5899], ["O", 0.9292, 0.7125, 0.8021], ["O", 0.6274, 0.3379, 0.8662], ["O", 0.7683, 0.2934, 0.6775], ["O", 0.9245, 0.7598, 0.9528], ["O", 0.2845, 0.5324, 0.6487], ["O", 0.766, 0.1857, 0.4828], ["O", 0.0139, 0.2137, 0.6671], ["O", 0.3341, 0.5192, 0.5589], ["O", 0.6225, 0.6488, 0.9713], ["O", 0.0649, 0.6636, 0.8707], ["O", 0.3214, 0.1856, 0.9475], ["O", 0.7936, 0.4837, 0.8259], ["O", 0.6668, 0.1452, 0.8078], ["In", 0.9076, 0.1637, 0.6135], ["O", 0.7753, 0.0485, 0.65], ["Ta", 0.1738, 0.8944, 0.6954], ["O", 0.7007, 0.8719, 0.5425], ["Ta", 0.3958, 0.4737, 0.6889], ["In", 0.8572, 0.9691, 0.5211], ["O", 0.3487, 0.3647, 0.839], ["O", 0.0127, 0.0514, 0.488], ["In", 0.811, 0.3399, 0.5227], ["O", 0.8399, 0.31, 0.7605], ["O", 0.224, 0.0679, 0.6947], ["O", 0.623, 0.8092, 0.8871]]}, "definitions": "The barrier for holes is the channel's valence edge less the insulator's, and that for electrons is the insulator's conduction edge less the channel's. By our own rule, the glass's valence edge passes over one filled level for every 20 anions, which in oxides usually puts it 0.2 to 0.7 eV under the highest, and with nitrogen can put it further. Its conduction edge passes over up to as many empty levels that are spread over fewer than ten atoms.", "run_times": ["r²SCAN and HSE06 on the channel's crystal in our DFT code (8 atoms): 15 s on 16 vCPUs (AMD EPYC).", "melt, quench and vibrations of the glass with PET-MAD, 6 runs (110 atoms): 919 to 1,064 s each on 4 vCPUs (Intel Xeon).", "r²SCAN relaxation of the glass in our DFT code, 6 runs (110 atoms): 269 to 684 s each on 16 vCPUs (AMD EPYC, Intel Xeon).", "levels of the glass in our DFT code, once with HSE06 and twice with dielectric-dependent PBE0, 6 runs (110 atoms): 486 to 1,222 s each on 16 vCPUs (Intel Xeon).", "melt and quench of the insulator on the channel with PET-MAD, 10 runs (222 atoms): 663 to 2,056 s each on 16 vCPUs (AMD EPYC, Intel Xeon).", "r²SCAN relaxation of the stack in our DFT code, 10 runs (222 atoms): 133 to 417 s each on 16 vCPUs (AMD EPYC, Intel Xeon)."]}